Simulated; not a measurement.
{"formula": "Ca2PuZrN4", "space_group": "P2/m", "property": "Bader charges", "method": {"name": "r²SCAN, with Bader's analysis of the density", "program": "our DFT code", "known_error": "In our tests on over 100 crystals, our DFT code's and VASP's mean charges of an element differed by 0.01 e in the median, and by about 0.3 e at most, in perchlorates, where our DFT code's match a calculation with all the electrons."}, "notes": ["Sites are numbered by element in the order of the structure's list, and are given only where an element's atoms differ by 0.05 e or more.", "A Bader charge is not an oxidation state: in a salt it's usually smaller, and in an alloy it also counts how the atoms share the space.", "Our own script averages the atoms' charges, and gives any maximum of the density on a bond between two like atoms of a non-metal or metalloid to those atoms.", "The values leave out spin–orbit coupling.", "The remaining notes are on the crystal's structure and ground state.", "A partly filled 5f shell has several states in r²SCAN, and a calculation can end in one that is up to 0.1 eV per atom above the lowest, with another gap and another ranking of the magnetic orders.", "r²SCAN puts the filled 5f levels of plutonium too high and the empty ones too low, so the real gap may be much wider than r²SCAN's.", "The ground state's two gaps alone don't show whether spin–orbit coupling has inverted the bands.", "With spin–orbit coupling a gap in r²SCAN is usually too narrow, unless the bands are inverted, so it needn't be nearer the real one than the gap without.", "r²SCAN can choose the wrong magnetic order, or give one to a crystal that really has none."], "caution": "The crystal's structure or ground state is in some doubt; see the notes after the results.", "structure": {"cell": {"a": 5.907, "b": 3.401, "c": 5.966, "beta": 109.19}, "sites": [["Ca", "1a", 0, 0, 0], ["Ca", "1e", 0.5, 0.5, 0], ["Pu", "1f", 0, 0.5, 0.5], ["Zr", "1g", 0.5, 0, 0.5], ["N", "2m", 0.2483, 0, 0.7161], ["N", "2n", 0.2679, 0.5, 0.2823]], "relaxed_in": "r²SCAN", "starting_structure": "a calculated one from the Alexandria database"}, "values": {"mean_charges_e": {"Ca": 1.44, "Pu": 1.98, "Zr": 2.29, "N": -1.79}, "charges_of_unlike_sites_e": {"N1": -1.75, "N2": -1.83}, "mean_basin_volumes_Å3": {"Ca": 12.0, "Pu": 16.3, "Zr": 11.4, "N": 15.4}}, "ground_state": {"method": "r²SCAN", "program": "our DFT code", "energy_above_hull_meV_per_atom": 8, "magnetic_order": "antiferromagnetic", "kind_of_order_is_decided_in_this_method": false}, "notes_on_the_results": {"notes": ["The remaining notes are on the crystal's structure and ground state.", "The ground state's moments on plutonium are the spins alone, without the orbital moments that spin–orbit coupling brings. The real moments on plutonium, and their order, may be quite different, or they may vanish.", "The magnetic order is undecided, since the lowest states are too close to rank with confidence.", "The gap depends on the order: in r²SCAN and on the same k-points, another state, with a net moment of 4.0 μB per formula unit, has no gap."]}, "run_times": {"this_property": ["Our DFT code, r²SCAN single point with Bader charges (16 atoms, 384 k-points, spin-polarised): 2.9 min on 16 vCPUs (Intel Xeon)."]}}